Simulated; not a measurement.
{"series": "on several surfaces: first AlMe₃ monomer binds at X–H and loses Me as CH₄; and in this step NH₃ replaces the grafted group's Me with NH₂, releasing CH₄", "what_changes": "the surface", "about": "These values are gathered from the members' own records, and the series may have further members that aren't given here. A pair of members is compared in the methods that have both. The methods disagree on it if two put it in opposite orders, each by more than any stated margin, and it's otherwise too close to tell if one is within that margin. Signs are counted likewise. A percentage is null where the mean size is within the margin. Agreement between methods doesn't show that they're right.", "quantities": [{"quantity": "the barrier from the lowest earlier minimum on the surface to the saddle, in eV", "methods_and_checks": [{"for": ["AlN(10-10), with one NH₂ on each top Al and one H on each top N", "β-Si₃N₄(0001) with 6.0 NH₂ and 6.0 NH per nm²"], "about": "Plane-wave PAW DFT on slabs in the DFT code, with no zero-point terms. A learned potential proposed the structures, r²SCAN+rVV10 converged them, and any other method is a single point on those. This sort of step missed our check against measurements. Against 4 measured apparent activation energies, of silanes with silica's OH and of water with Al–CH₃, with zero-point terms added, r²SCAN+rVV10 was off by 0.27 eV on average (31% of their mean size), and too low in 2. On the same structures the error was 0.26 eV (30%) in HSE06-D3(BJ), 0.28 eV (33%) in rev-vdW-DF2, 0.48 eV (56%) in RPBE. Of 5 differences over 0.3 eV between those cases, r²SCAN+rVV10 had the right sign in 3, and was off by 0.45 eV (55%) on average. One reference was measured in supercritical CO₂, and one is our slope through two measured rates. No barrier of a metal precursor, or on a nitride, was checked. As a rough test of energies, one molecule's ligand exchanges in r²SCAN+rVV10 released this share of a whole cycle's measured heat, which includes the film's condensation: 72% for Al₂O₃. RPBE has no dispersion term, so can put a state that dispersion binds, as it does a large adsorbed molecule, far too high. The methods' agreement is therefore also counted without it."}, {"for": ["α-cristobalite SiO₂(101) with 4.9 single silanols per nm²"], "about": "Plane-wave PAW DFT on slabs in the DFT code, with no zero-point terms. A learned potential proposed the structures, r²SCAN+rVV10 converged them, and any other method is a single point on those. This sort of step missed our check against measurements. Against 4 measured apparent activation energies, of silanes with silica's OH and of water with Al–CH₃, with zero-point terms added, r²SCAN+rVV10 was off by 0.27 eV on average (31% of their mean size), and too low in 2. On the same structures the error was 0.26 eV (30%) in HSE06-D3(BJ), 0.28 eV (33%) in rev-vdW-DF2, 0.48 eV (56%) in RPBE. Of 5 differences over 0.3 eV between those cases, r²SCAN+rVV10 had the right sign in 3, and was off by 0.45 eV (55%) on average. One reference was measured in supercritical CO₂, and one is our slope through two measured rates. No barrier of a metal precursor, or on a nitride, was checked. As a rough test of energies, one molecule's ligand exchanges in r²SCAN+rVV10 released this share of a whole cycle's measured heat, which includes the film's condensation: 72% for Al₂O₃. RPBE has no dispersion term, so can put a state that dispersion binds, as it does a large adsorbed molecule, far too high. The methods' agreement is therefore also counted without it. A value “on a cluster” is a hybrid's on the slab, corrected to the named method on a cluster that is cut from it, and so isn't independent of that hybrid's."}], "members": [{"member": "AlN(10-10), with one NH₂ on each top Al and one H on each top N", "note": "Its own record lists a doubt.", "r²SCAN+rVV10": 1.6, "HSE06-D3(BJ)": 1.72, "rev-vdW-DF2": 1.54, "RPBE": 1.15, "ωB97M-V": 1.82}, {"member": "α-cristobalite SiO₂(101) with 4.9 single silanols per nm²", "note": "Its own record lists a doubt.", "r²SCAN+rVV10": 0.84, "CCSD(T) on a cluster": 1.08, "HSE06-D3(BJ)": 0.94, "rev-vdW-DF2": 0.83, "RPBE": 1.0, "ωB97M-V": 1.04}, {"member": "β-Si₃N₄(0001) with 6.0 NH₂ and 6.0 NH per nm²", "r²SCAN+rVV10": 1.67, "HSE06-D3(BJ)": 1.65, "rev-vdW-DF2": 1.6, "RPBE": 1.76, "ωB97M-V": 1.77}], "agreement": {"margin": 0.03, "all methods but RPBE and CCSD(T) on a cluster": {"on_each_member's_sign": {"agree": 3, "disagree": 0}, "on_each_pair's_order": {"agree": 2, "disagree": 1}}, "all methods": {"on_each_member's_sign": {"agree": 3, "disagree": 0}, "on_each_pair's_order": {"agree": 2, "disagree": 1}}, "HSE06-D3(BJ) against r²SCAN+rVV10": {"on_each_member's_sign": {"agree": 3, "disagree": 0}, "on_each_pair's_order": {"agree": 2, "disagree": 1}, "mean_difference": 0.0667, "mean_absolute_difference_as_percent_of_the_mean_size": 5.8, "mean_absolute_difference_in_changes_between_members_as_percent_of_their_mean_size": 16.9}, "rev-vdW-DF2 against r²SCAN+rVV10": {"on_each_member's_sign": {"agree": 3, "disagree": 0}, "on_each_pair's_order": {"agree": 3, "disagree": 0}, "mean_difference": -0.0467, "mean_absolute_difference_as_percent_of_the_mean_size": 3.4, "mean_absolute_difference_in_changes_between_members_as_percent_of_their_mean_size": 7.2}, "ωB97M-V against r²SCAN+rVV10": {"on_each_member's_sign": {"agree": 3, "disagree": 0}, "on_each_pair's_order": {"agree": 2, "disagree": 1}, "mean_difference": 0.173, "mean_absolute_difference_as_percent_of_the_mean_size": 12.7, "mean_absolute_difference_in_changes_between_members_as_percent_of_their_mean_size": 14.5}, "RPBE against r²SCAN+rVV10": {"on_each_member's_sign": {"agree": 3, "disagree": 0}, "on_each_pair's_order": {"agree": 3, "disagree": 0}, "mean_difference": -0.0667, "mean_absolute_difference_as_percent_of_the_mean_size": 17.0, "mean_absolute_difference_in_changes_between_members_as_percent_of_their_mean_size": 73.5}}}, {"quantity": "the largest rise on the whole way from the reactants to the products, any desorption included, in eV", "methods_and_checks": [{"for": ["AlN(10-10), with one NH₂ on each top Al and one H on each top N", "β-Si₃N₄(0001) with 6.0 NH₂ and 6.0 NH per nm²"], "about": "Plane-wave PAW DFT on slabs in the DFT code, with no zero-point terms. A learned potential proposed the structures, r²SCAN+rVV10 converged them, and any other method is a single point on those. This sort of step missed our check against measurements. Against 4 measured apparent activation energies, of silanes with silica's OH and of water with Al–CH₃, with zero-point terms added, r²SCAN+rVV10 was off by 0.27 eV on average (31% of their mean size), and too low in 2. On the same structures the error was 0.26 eV (30%) in HSE06-D3(BJ), 0.28 eV (33%) in rev-vdW-DF2, 0.48 eV (56%) in RPBE. Of 5 differences over 0.3 eV between those cases, r²SCAN+rVV10 had the right sign in 3, and was off by 0.45 eV (55%) on average. One reference was measured in supercritical CO₂, and one is our slope through two measured rates. No barrier of a metal precursor, or on a nitride, was checked. As a rough test of energies, one molecule's ligand exchanges in r²SCAN+rVV10 released this share of a whole cycle's measured heat, which includes the film's condensation: 72% for Al₂O₃. RPBE has no dispersion term, so can put a state that dispersion binds, as it does a large adsorbed molecule, far too high. The methods' agreement is therefore also counted without it."}, {"for": ["α-cristobalite SiO₂(101) with 4.9 single silanols per nm²"], "about": "Plane-wave PAW DFT on slabs in the DFT code, with no zero-point terms. A learned potential proposed the structures, r²SCAN+rVV10 converged them, and any other method is a single point on those. This sort of step missed our check against measurements. Against 4 measured apparent activation energies, of silanes with silica's OH and of water with Al–CH₃, with zero-point terms added, r²SCAN+rVV10 was off by 0.27 eV on average (31% of their mean size), and too low in 2. On the same structures the error was 0.26 eV (30%) in HSE06-D3(BJ), 0.28 eV (33%) in rev-vdW-DF2, 0.48 eV (56%) in RPBE. Of 5 differences over 0.3 eV between those cases, r²SCAN+rVV10 had the right sign in 3, and was off by 0.45 eV (55%) on average. One reference was measured in supercritical CO₂, and one is our slope through two measured rates. No barrier of a metal precursor, or on a nitride, was checked. As a rough test of energies, one molecule's ligand exchanges in r²SCAN+rVV10 released this share of a whole cycle's measured heat, which includes the film's condensation: 72% for Al₂O₃. RPBE has no dispersion term, so can put a state that dispersion binds, as it does a large adsorbed molecule, far too high. The methods' agreement is therefore also counted without it. A value “on a cluster” is a hybrid's on the slab, corrected to the named method on a cluster that is cut from it, and so isn't independent of that hybrid's."}], "members": [{"member": "AlN(10-10), with one NH₂ on each top Al and one H on each top N", "note": "Its own record lists a doubt.", "r²SCAN+rVV10": 1.6, "HSE06-D3(BJ)": 1.72, "rev-vdW-DF2": 1.54, "RPBE": 1.15, "ωB97M-V": 1.82}, {"member": "α-cristobalite SiO₂(101) with 4.9 single silanols per nm²", "note": "Its own record lists a doubt.", "r²SCAN+rVV10": 0.84, "CCSD(T) on a cluster": 1.08, "HSE06-D3(BJ)": 0.94, "rev-vdW-DF2": 0.83, "RPBE": 1.0, "ωB97M-V": 1.04}, {"member": "β-Si₃N₄(0001) with 6.0 NH₂ and 6.0 NH per nm²", "r²SCAN+rVV10": 1.67, "HSE06-D3(BJ)": 1.65, "rev-vdW-DF2": 1.6, "RPBE": 1.76, "ωB97M-V": 1.77}], "agreement": {"margin": 0.03, "all methods but RPBE and CCSD(T) on a cluster": {"on_each_member's_sign": {"agree": 3, "disagree": 0}, "on_each_pair's_order": {"agree": 2, "disagree": 1}}, "all methods": {"on_each_member's_sign": {"agree": 3, "disagree": 0}, "on_each_pair's_order": {"agree": 2, "disagree": 1}}, "HSE06-D3(BJ) against r²SCAN+rVV10": {"on_each_member's_sign": {"agree": 3, "disagree": 0}, "on_each_pair's_order": {"agree": 2, "disagree": 1}, "mean_difference": 0.0667, "mean_absolute_difference_as_percent_of_the_mean_size": 5.8, "mean_absolute_difference_in_changes_between_members_as_percent_of_their_mean_size": 16.9}, "rev-vdW-DF2 against r²SCAN+rVV10": {"on_each_member's_sign": {"agree": 3, "disagree": 0}, "on_each_pair's_order": {"agree": 3, "disagree": 0}, "mean_difference": -0.0467, "mean_absolute_difference_as_percent_of_the_mean_size": 3.4, "mean_absolute_difference_in_changes_between_members_as_percent_of_their_mean_size": 7.2}, "ωB97M-V against r²SCAN+rVV10": {"on_each_member's_sign": {"agree": 3, "disagree": 0}, "on_each_pair's_order": {"agree": 2, "disagree": 1}, "mean_difference": 0.173, "mean_absolute_difference_as_percent_of_the_mean_size": 12.7, "mean_absolute_difference_in_changes_between_members_as_percent_of_their_mean_size": 14.5}, "RPBE against r²SCAN+rVV10": {"on_each_member's_sign": {"agree": 3, "disagree": 0}, "on_each_pair's_order": {"agree": 3, "disagree": 0}, "mean_difference": -0.0667, "mean_absolute_difference_as_percent_of_the_mean_size": 17.0, "mean_absolute_difference_in_changes_between_members_as_percent_of_their_mean_size": 73.5}}}, {"quantity": "the saddle's energy from the gas, in eV", "methods_and_checks": [{"for": ["AlN(10-10), with one NH₂ on each top Al and one H on each top N", "β-Si₃N₄(0001) with 6.0 NH₂ and 6.0 NH per nm²"], "about": "Plane-wave PAW DFT on slabs in the DFT code, with no zero-point terms. A learned potential proposed the structures, r²SCAN+rVV10 converged them, and any other method is a single point on those. This sort of step missed our check against measurements. Against 4 measured apparent activation energies, of silanes with silica's OH and of water with Al–CH₃, with zero-point terms added, r²SCAN+rVV10 was off by 0.27 eV on average (31% of their mean size), and too low in 2. On the same structures the error was 0.26 eV (30%) in HSE06-D3(BJ), 0.28 eV (33%) in rev-vdW-DF2, 0.48 eV (56%) in RPBE. Of 5 differences over 0.3 eV between those cases, r²SCAN+rVV10 had the right sign in 3, and was off by 0.45 eV (55%) on average. One reference was measured in supercritical CO₂, and one is our slope through two measured rates. No barrier of a metal precursor, or on a nitride, was checked. As a rough test of energies, one molecule's ligand exchanges in r²SCAN+rVV10 released this share of a whole cycle's measured heat, which includes the film's condensation: 72% for Al₂O₃. RPBE has no dispersion term, so can put a state that dispersion binds, as it does a large adsorbed molecule, far too high. The methods' agreement is therefore also counted without it."}, {"for": ["α-cristobalite SiO₂(101) with 4.9 single silanols per nm²"], "about": "Plane-wave PAW DFT on slabs in the DFT code, with no zero-point terms. A learned potential proposed the structures, r²SCAN+rVV10 converged them, and any other method is a single point on those. This sort of step missed our check against measurements. Against 4 measured apparent activation energies, of silanes with silica's OH and of water with Al–CH₃, with zero-point terms added, r²SCAN+rVV10 was off by 0.27 eV on average (31% of their mean size), and too low in 2. On the same structures the error was 0.26 eV (30%) in HSE06-D3(BJ), 0.28 eV (33%) in rev-vdW-DF2, 0.48 eV (56%) in RPBE. Of 5 differences over 0.3 eV between those cases, r²SCAN+rVV10 had the right sign in 3, and was off by 0.45 eV (55%) on average. One reference was measured in supercritical CO₂, and one is our slope through two measured rates. No barrier of a metal precursor, or on a nitride, was checked. As a rough test of energies, one molecule's ligand exchanges in r²SCAN+rVV10 released this share of a whole cycle's measured heat, which includes the film's condensation: 72% for Al₂O₃. RPBE has no dispersion term, so can put a state that dispersion binds, as it does a large adsorbed molecule, far too high. The methods' agreement is therefore also counted without it. A value “on a cluster” is a hybrid's on the slab, corrected to the named method on a cluster that is cut from it, and so isn't independent of that hybrid's."}], "members": [{"member": "AlN(10-10), with one NH₂ on each top Al and one H on each top N", "note": "Its own record lists a doubt.", "r²SCAN+rVV10": 1.21, "HSE06-D3(BJ)": 1.34, "rev-vdW-DF2": 1.2, "RPBE": 1.17, "ωB97M-V": 1.44}, {"member": "α-cristobalite SiO₂(101) with 4.9 single silanols per nm²", "note": "Its own record lists a doubt.", "r²SCAN+rVV10": -0.16, "CCSD(T) on a cluster": 0.1, "HSE06-D3(BJ)": -0.1, "rev-vdW-DF2": -0.14, "RPBE": 0.18, "ωB97M-V": 0.08}, {"member": "β-Si₃N₄(0001) with 6.0 NH₂ and 6.0 NH per nm²", "r²SCAN+rVV10": 1.26, "HSE06-D3(BJ)": 1.23, "rev-vdW-DF2": 1.23, "RPBE": 1.7, "ωB97M-V": 1.4}], "agreement": {"margin": 0.03, "all methods but RPBE and CCSD(T) on a cluster": {"on_each_member's_sign": {"agree": 2, "disagree": 1}, "on_each_pair's_order": {"agree": 2, "disagree": 1}}, "all methods": {"on_each_member's_sign": {"agree": 2, "disagree": 1}, "on_each_pair's_order": {"agree": 2, "disagree": 1}}, "HSE06-D3(BJ) against r²SCAN+rVV10": {"on_each_member's_sign": {"agree": 3, "disagree": 0}, "on_each_pair's_order": {"agree": 2, "disagree": 1}, "mean_difference": 0.0533, "mean_absolute_difference_as_percent_of_the_mean_size": 8.4, "mean_absolute_difference_in_changes_between_members_as_percent_of_their_mean_size": 11.3}, "rev-vdW-DF2 against r²SCAN+rVV10": {"on_each_member's_sign": {"agree": 3, "disagree": 0}, "on_each_pair's_order": {"agree": 2, "disagree": 0, "too_close_to_tell": 1}, "mean_difference": -0.00667, "mean_absolute_difference_as_percent_of_the_mean_size": 2.3, "mean_absolute_difference_in_changes_between_members_as_percent_of_their_mean_size": 3.5}, "ωB97M-V against r²SCAN+rVV10": {"on_each_member's_sign": {"agree": 2, "disagree": 1}, "on_each_pair's_order": {"agree": 2, "disagree": 1}, "mean_difference": 0.203, "mean_absolute_difference_as_percent_of_the_mean_size": 23.2, "mean_absolute_difference_in_changes_between_members_as_percent_of_their_mean_size": 7.0}, "RPBE against r²SCAN+rVV10": {"on_each_member's_sign": {"agree": 2, "disagree": 1}, "on_each_pair's_order": {"agree": 3, "disagree": 0}, "mean_difference": 0.247, "mean_absolute_difference_as_percent_of_the_mean_size": 31.2, "mean_absolute_difference_in_changes_between_members_as_percent_of_their_mean_size": 33.8}}}, {"quantity": "the adsorption energy, in eV", "methods_and_checks": [{"for": ["AlN(10-10), with one NH₂ on each top Al and one H on each top N", "β-Si₃N₄(0001) with 6.0 NH₂ and 6.0 NH per nm²"], "about": "Plane-wave PAW DFT on slabs in the DFT code, with no zero-point terms. A learned potential proposed the structures, r²SCAN+rVV10 converged them, and any other method is a single point on those. This sort of step missed our check against measurements. Against 4 measured apparent activation energies, of silanes with silica's OH and of water with Al–CH₃, with zero-point terms added, r²SCAN+rVV10 was off by 0.27 eV on average (31% of their mean size), and too low in 2. On the same structures the error was 0.26 eV (30%) in HSE06-D3(BJ), 0.28 eV (33%) in rev-vdW-DF2, 0.48 eV (56%) in RPBE. Of 5 differences over 0.3 eV between those cases, r²SCAN+rVV10 had the right sign in 3, and was off by 0.45 eV (55%) on average. One reference was measured in supercritical CO₂, and one is our slope through two measured rates. No barrier of a metal precursor, or on a nitride, was checked. As a rough test of energies, one molecule's ligand exchanges in r²SCAN+rVV10 released this share of a whole cycle's measured heat, which includes the film's condensation: 72% for Al₂O₃. RPBE has no dispersion term, so can put a state that dispersion binds, as it does a large adsorbed molecule, far too high. The methods' agreement is therefore also counted without it."}, {"for": ["α-cristobalite SiO₂(101) with 4.9 single silanols per nm²"], "about": "Plane-wave PAW DFT on slabs in the DFT code, with no zero-point terms. A learned potential proposed the structures, r²SCAN+rVV10 converged them, and any other method is a single point on those. This sort of step missed our check against measurements. Against 4 measured apparent activation energies, of silanes with silica's OH and of water with Al–CH₃, with zero-point terms added, r²SCAN+rVV10 was off by 0.27 eV on average (31% of their mean size), and too low in 2. On the same structures the error was 0.26 eV (30%) in HSE06-D3(BJ), 0.28 eV (33%) in rev-vdW-DF2, 0.48 eV (56%) in RPBE. Of 5 differences over 0.3 eV between those cases, r²SCAN+rVV10 had the right sign in 3, and was off by 0.45 eV (55%) on average. One reference was measured in supercritical CO₂, and one is our slope through two measured rates. No barrier of a metal precursor, or on a nitride, was checked. As a rough test of energies, one molecule's ligand exchanges in r²SCAN+rVV10 released this share of a whole cycle's measured heat, which includes the film's condensation: 72% for Al₂O₃. RPBE has no dispersion term, so can put a state that dispersion binds, as it does a large adsorbed molecule, far too high. The methods' agreement is therefore also counted without it. A value “on a cluster” is a hybrid's on the slab, corrected to the named method on a cluster that is cut from it, and so isn't independent of that hybrid's."}], "members": [{"member": "AlN(10-10), with one NH₂ on each top Al and one H on each top N", "note": "Its own record lists a doubt.", "r²SCAN+rVV10": -0.39, "HSE06-D3(BJ)": -0.38, "rev-vdW-DF2": -0.34, "RPBE": 0.02, "ωB97M-V": -0.38}, {"member": "α-cristobalite SiO₂(101) with 4.9 single silanols per nm²", "note": "Its own record lists a doubt. In its adsorbed state a bond of the surface's own has already changed.", "r²SCAN+rVV10": -0.99, "CCSD(T) on a cluster": -0.98, "HSE06-D3(BJ)": -1.05, "rev-vdW-DF2": -0.97, "RPBE": -0.82, "ωB97M-V": -0.96}, {"member": "β-Si₃N₄(0001) with 6.0 NH₂ and 6.0 NH per nm²", "note": "In its adsorbed state a bond of the surface's own has already changed.", "r²SCAN+rVV10": -0.41, "HSE06-D3(BJ)": -0.42, "rev-vdW-DF2": -0.37, "RPBE": -0.05, "ωB97M-V": -0.38}], "agreement": {"margin": 0.03, "all methods but RPBE and CCSD(T) on a cluster": {"on_each_member's_sign": {"agree": 3, "disagree": 0}, "on_each_pair's_order": {"agree": 2, "disagree": 0, "too_close_to_tell": 1}}, "all methods": {"on_each_member's_sign": {"agree": 2, "disagree": 0, "too_close_to_tell": 1}, "on_each_pair's_order": {"agree": 2, "disagree": 0, "too_close_to_tell": 1}}, "HSE06-D3(BJ) against r²SCAN+rVV10": {"on_each_member's_sign": {"agree": 3, "disagree": 0}, "on_each_pair's_order": {"agree": 2, "disagree": 0, "too_close_to_tell": 1}, "mean_difference": -0.02, "mean_absolute_difference_as_percent_of_the_mean_size": 4.5, "mean_absolute_difference_in_changes_between_members_as_percent_of_their_mean_size": 11.7}, "rev-vdW-DF2 against r²SCAN+rVV10": {"on_each_member's_sign": {"agree": 3, "disagree": 0}, "on_each_pair's_order": {"agree": 2, "disagree": 0, "too_close_to_tell": 1}, "mean_difference": 0.0367, "mean_absolute_difference_as_percent_of_the_mean_size": 6.1, "mean_absolute_difference_in_changes_between_members_as_percent_of_their_mean_size": 5.0}, "ωB97M-V against r²SCAN+rVV10": {"on_each_member's_sign": {"agree": 3, "disagree": 0}, "on_each_pair's_order": {"agree": 2, "disagree": 0, "too_close_to_tell": 1}, "mean_difference": 0.0233, "mean_absolute_difference_as_percent_of_the_mean_size": 3.9, "mean_absolute_difference_in_changes_between_members_as_percent_of_their_mean_size": 3.3}, "RPBE against r²SCAN+rVV10": {"on_each_member's_sign": {"agree": 2, "disagree": 0, "too_close_to_tell": 1}, "on_each_pair's_order": {"agree": 2, "disagree": 0, "too_close_to_tell": 1}, "mean_difference": 0.313, "mean_absolute_difference_as_percent_of_the_mean_size": 52.5, "mean_absolute_difference_in_changes_between_members_as_percent_of_their_mean_size": 40.0}}}, {"quantity": "the reaction energy, in eV", "methods_and_checks": [{"for": ["AlN(10-10), with one NH₂ on each top Al and one H on each top N", "β-Si₃N₄(0001) with 6.0 NH₂ and 6.0 NH per nm²"], "about": "Plane-wave PAW DFT on slabs in the DFT code, with no zero-point terms. A learned potential proposed the structures, r²SCAN+rVV10 converged them, and any other method is a single point on those. This sort of step missed our check against measurements. Against 4 measured apparent activation energies, of silanes with silica's OH and of water with Al–CH₃, with zero-point terms added, r²SCAN+rVV10 was off by 0.27 eV on average (31% of their mean size), and too low in 2. On the same structures the error was 0.26 eV (30%) in HSE06-D3(BJ), 0.28 eV (33%) in rev-vdW-DF2, 0.48 eV (56%) in RPBE. Of 5 differences over 0.3 eV between those cases, r²SCAN+rVV10 had the right sign in 3, and was off by 0.45 eV (55%) on average. One reference was measured in supercritical CO₂, and one is our slope through two measured rates. No barrier of a metal precursor, or on a nitride, was checked. As a rough test of energies, one molecule's ligand exchanges in r²SCAN+rVV10 released this share of a whole cycle's measured heat, which includes the film's condensation: 72% for Al₂O₃. RPBE has no dispersion term, so can put a state that dispersion binds, as it does a large adsorbed molecule, far too high. The methods' agreement is therefore also counted without it."}, {"for": ["α-cristobalite SiO₂(101) with 4.9 single silanols per nm²"], "about": "Plane-wave PAW DFT on slabs in the DFT code, with no zero-point terms. A learned potential proposed the structures, r²SCAN+rVV10 converged them, and any other method is a single point on those. This sort of step missed our check against measurements. Against 4 measured apparent activation energies, of silanes with silica's OH and of water with Al–CH₃, with zero-point terms added, r²SCAN+rVV10 was off by 0.27 eV on average (31% of their mean size), and too low in 2. On the same structures the error was 0.26 eV (30%) in HSE06-D3(BJ), 0.28 eV (33%) in rev-vdW-DF2, 0.48 eV (56%) in RPBE. Of 5 differences over 0.3 eV between those cases, r²SCAN+rVV10 had the right sign in 3, and was off by 0.45 eV (55%) on average. One reference was measured in supercritical CO₂, and one is our slope through two measured rates. No barrier of a metal precursor, or on a nitride, was checked. As a rough test of energies, one molecule's ligand exchanges in r²SCAN+rVV10 released this share of a whole cycle's measured heat, which includes the film's condensation: 72% for Al₂O₃. RPBE has no dispersion term, so can put a state that dispersion binds, as it does a large adsorbed molecule, far too high. The methods' agreement is therefore also counted without it. A value “on a cluster” is a hybrid's on the slab, corrected to the named method on a cluster that is cut from it, and so isn't independent of that hybrid's."}], "members": [{"member": "AlN(10-10), with one NH₂ on each top Al and one H on each top N", "note": "Its own record lists a doubt.", "r²SCAN+rVV10": -1.16, "HSE06-D3(BJ)": -1.1, "rev-vdW-DF2": -1.11, "RPBE": -1.06, "ωB97M-V": -1.1}, {"member": "α-cristobalite SiO₂(101) with 4.9 single silanols per nm²", "note": "Its own record lists a doubt.", "r²SCAN+rVV10": -1.23, "HSE06-D3(BJ)": -1.17, "rev-vdW-DF2": -1.23, "RPBE": -1.17, "ωB97M-V": -1.14}, {"member": "β-Si₃N₄(0001) with 6.0 NH₂ and 6.0 NH per nm²", "r²SCAN+rVV10": -1.29, "HSE06-D3(BJ)": -1.21, "rev-vdW-DF2": -1.23, "RPBE": -1.21, "ωB97M-V": -1.21}], "agreement": {"margin": 0.03, "all methods but RPBE": {"on_each_member's_sign": {"agree": 3, "disagree": 0}, "on_each_pair's_order": {"agree": 2, "disagree": 0, "too_close_to_tell": 1}}, "all methods": {"on_each_member's_sign": {"agree": 3, "disagree": 0}, "on_each_pair's_order": {"agree": 2, "disagree": 0, "too_close_to_tell": 1}}, "HSE06-D3(BJ) against r²SCAN+rVV10": {"on_each_member's_sign": {"agree": 3, "disagree": 0}, "on_each_pair's_order": {"agree": 3, "disagree": 0}, "mean_difference": 0.0667, "mean_absolute_difference_as_percent_of_the_mean_size": 5.4, "mean_absolute_difference_in_changes_between_members_as_percent_of_their_mean_size": 15.4}, "rev-vdW-DF2 against r²SCAN+rVV10": {"on_each_member's_sign": {"agree": 3, "disagree": 0}, "on_each_pair's_order": {"agree": 2, "disagree": 0, "too_close_to_tell": 1}, "mean_difference": 0.0367, "mean_absolute_difference_as_percent_of_the_mean_size": 3.0, "mean_absolute_difference_in_changes_between_members_as_percent_of_their_mean_size": 46.2}, "ωB97M-V against r²SCAN+rVV10": {"on_each_member's_sign": {"agree": 3, "disagree": 0}, "on_each_pair's_order": {"agree": 3, "disagree": 0}, "mean_difference": 0.0767, "mean_absolute_difference_as_percent_of_the_mean_size": 6.2, "mean_absolute_difference_in_changes_between_members_as_percent_of_their_mean_size": 23.1}, "RPBE against r²SCAN+rVV10": {"on_each_member's_sign": {"agree": 3, "disagree": 0}, "on_each_pair's_order": {"agree": 3, "disagree": 0}, "mean_difference": 0.08, "mean_absolute_difference_as_percent_of_the_mean_size": 6.5, "mean_absolute_difference_in_changes_between_members_as_percent_of_their_mean_size": 30.8}}}]}